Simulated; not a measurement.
{"formula": "Y4Co2Ga5", "space_group": "P2/m", "property": "Bader charges", "method": {"name": "r²SCAN, with Bader's analysis of the density", "program": "our DFT code", "known_error": "In our tests on over 100 crystals, our DFT code's and VASP's mean charges of an element differed by 0.01 e in the median, and by about 0.3 e at most, in perchlorates, where our DFT code's match a calculation with all the electrons."}, "notes": ["Sites are numbered by element in the order of the structure's list, and are given only where an element's atoms differ by 0.05 e or more.", "A Bader charge is not an oxidation state: in a salt it's usually smaller, and in an alloy it also counts how the atoms share the space.", "Our own script averages the atoms' charges, and gives any maximum of the density on a bond between two like atoms of a non-metal or metalloid to those atoms.", "Electrons between the atoms, as in an electride, count as an atom's unless the density has a maximum there.", "The remaining notes are on the crystal's structure and ground state.", "r²SCAN puts the magnetic metals Cr, Fe and Co too low in energy beside many of their compounds, so one that has been made can seem unstable, most of all where that element is among its competing phases.", "r²SCAN can give a metal moments that are too large, or that the real one lacks, and can choose the wrong order."], "caution": "The crystal's structure or ground state is in some doubt; see the notes after the results.", "structure": {"cell": {"a": 7.011, "b": 3.567, "c": 8.971, "beta": 94.91}, "sites": [["Y", "2m", 0.2477, 0, 0.5602], ["Y", "2m", 0.331, 0, 0.1359], ["Co", "2n", 0.4402, 0.5, 0.3734], ["Ga", "1b", 0, 0.5, 0], ["Ga", "2n", 0.0638, 0.5, 0.3003], ["Ga", "2n", 0.3108, 0.5, 0.8401]], "relaxed_in": "r²SCAN", "starting_structure": "a guess, made by putting other elements into a structure that a learned potential had relaxed, and scaling its cell"}, "values": {"mean_charges_e": {"Y": 1.54, "Co": -1.05, "Ga": -0.81}, "charges_of_unlike_sites_e": {"Ga1": -0.62, "Ga2": -0.87, "Ga3": -0.85}, "mean_basin_volumes_Å3": {"Y": 16.0, "Co": 19.0, "Ga": 24.3}}, "ground_state": {"method": "r²SCAN", "program": "our DFT code", "energy_above_hull_meV_per_atom": 189, "magnetic_order": "antiferromagnetic", "kind_of_order_is_decided_in_this_method": false}, "notes_on_the_results": {"notes": ["The remaining notes are on the crystal's structure and ground state.", "Started from a learned potential's guess instead, DFT relaxes the crystal into another form, with space group P2/m and 20.84 Å³ per atom, which is 30 meV per atom lower, and which the energy above the hull doesn't count.", "The magnetic order is undecided, since the lowest states are too close to rank with confidence."]}, "run_times": {"this_property": ["Our DFT code, r²SCAN single point with Bader charges (22 atoms, 210 k-points, spin-polarised): 94 s on 16 vCPUs (Intel Xeon)."]}}